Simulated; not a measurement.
{"material": "NbPtSi on GaN(0001)", "family": "contacts to nitride semiconductors", "design": {"semiconductor": "GaN", "face": "(0001)", "contact": "NbPtSi"}, "name": "NbPtSi on GaN(0001)", "semiconductor": "GaN", "semiconductor_face": "(0001)", "contact": "NbPtSi", "contact_structure": "relaxed from COD 1522281", "contact_space_group": "Pnma", "spin": "none, so any magnetic order is left out", "terminating_element": null, "segregated_element": null, "method": "Periodic cells of alternating semiconductor and contact, each with two interfaces and its own orientation of the contact, which takes the strain. The learned potential PET-MAD chose each cell's endings and arrangement. Our DFT code then relaxed all but the semiconductor's middle in r²SCAN (PAW, 480 eV). A barrier joins r²SCAN's Fermi level to the bulk's HSE06 band edges through the electrostatic potential in that middle, with spin–orbit coupling in the valence edge. It is the named face's, and the interface energy is the mean of that face's and the opposite one's. The interface energy is against the bulk semiconductor and the strained contact, whose strain energy is the learned potential's, at the chemical potentials given, which are in the middle of any range that is left free, and against the pure element for any added atoms. That with no reservoir has each cell at the potentials that favour it least, of those that the two crystals allow. A relaxation has settled once its forces are under 0.12 eV/Å and the next step promises under 0.03 eV, or once they are under 0.35 eV/Å and two steps have gained under 0.03 eV.", "check_against_measurements": {"summary": "This method failed its comparison with measurements on such contacts. Against published electron barriers of 13 contacts on GaN and AlN, it was 1.16 eV off (root mean square), though studies of n-type and p-type layers differ by more than that among themselves. Within one study, the difference between two contacts was 1.00 eV off, which is worse than the 0.42 eV of predicting none. AlGaN₂, BN, most compounds and interface energies are unchecked. That comparison came before the search was made to favour stoichiometric faces, and a rerun of most of its cases was still worse than predicting none. The calculated gaps of GaN and AlN are 3.15 and 5.61 eV, against a measured 3.43 (Liu et al., MRS Proceedings) and 6.02 (Physical Review B 82, 075208, 2010). So these values are this method's, and aren't known to be a real contact's.", "properties": {}}, "notes": ["with one cell, the barrier is that of the arrangement found, and another search could give a different one", "on this polar face the barrier is rough, as the potential's slope in the semiconductor's middle is followed in a straight line to the face", "every interface is clean and at 0 K; the search lets the outer 3 to 4 Å of each crystal mix, which for a reactive metal can take up most or all of the contact, as that may be only 11 Å thick", "the search is short and can miss the lowest arrangement, and the barriers have no image lowering or band bending", "the k-mesh is shifted to leave out the zone's centre, so states at a band's very edge aren't sampled; a negative barrier means that the Fermi level lies in the band, and its size is rough", "VASP supplied the band edges' small steps from the k-mesh to the true extrema, and the spin–orbit shift", "in choosing the cells, any more or less N than a stoichiometric face has was priced at whichever end of the semiconductor's range of chemical potentials favours it least", "the search could add or remove outer atoms, so the element that meets the contact needn't be the one that usually ends this face"], "electron_barrier_eV": 1.1, "hole_barrier_eV": 2.06, "hse06_band_gap_eV": 3.15, "interface_energy_J_per_m2": 2.15, "interface_energy_with_no_reservoir_J_per_m2": 2.35, "values_are": "means over the cells", "cells_without_a_result": 0, "barrier_standard_error_eV": 0.27, "barrier_standard_error_is": "from the 0.27 eV by which such a contact's cells usually scatter", "chemical_potentials_against_the_elements_eV": {"Ga": -0.65, "N": -0.65, "Nb": -0.86, "Pt": -0.86, "Si": -0.86}, "cells": [{"contact_face": "(001)", "contact_strains_percent": [-1.4, -3.6], "area_angstrom2": 70.4, "formula": "Ga72N72Nb28Pt30Si30", "electron_barrier_eV": 1.1, "hole_barrier_eV": 2.06, "interface_energy_J_per_m2": 2.15, "rough_electron_barrier_at_the_opposite_face_eV": 1.0, "k_mesh": [4, 2, 1], "largest_force_eV_per_angstrom": 0.091, "relaxation_settled": true, "thickest_mixed_layer_angstrom": 0.0, "contact_atoms": 88, "contact_atoms_over_3.6_angstrom_from_the_semiconductors": 71, "structure_from_the_learned_potential": {"lattice_angstrom": [[6.377, 0.0, 0.0], [0.0, 11.045, 0.0], [-0.874, 1.449, 42.8]], "species": ["Nb", "Nb", "Nb", "Si", "Si", "Si", "Pt", "Pt", "Pt", "Pt", "Pt", "Si", "Pt", "Si", "Nb", "Nb", "Si", "N", "N", "N", "N", "N", "N", "N", "N", "Ga", "Ga", "Ga", "Ga", "Ga", "Ga", "Ga", "Ga", "N", "N", "N", "N", "N", "N", "N", "N", "Ga", "Ga", "Ga", "Ga", "Ga", "Ga", "Ga", "Ga", "N", "N", "N", "N", "N", "N", "N", "N", "Ga", "Ga", "Ga", "Ga", "Ga", "Ga", "Ga", "Ga", "N", "N", "N", "N", "N", "N", "N", "N", "Ga", "Ga", "Ga", "Ga", "Ga", "Ga", "Ga", "Ga", "N", "N", "N", "N", "N", "N", "N", "N", "Ga", "Ga", "Ga", "Ga", "Ga", "Ga", "Ga", "Ga", "N", "N", "N", "N", "N", "N", "N", "N", "Ga", "Ga", "Ga", "Ga", "Ga", "Ga", "Ga", "Ga", "N", "N", "N", "N", "N", "N", "N", "N", "Ga", "Ga", "Ga", "Ga", "Ga", "Ga", "Ga", "Ga", "N", "N", "Ga", "N", "N", "Ga", "N", "N", "N", "Ga", "Ga", "Ga", "Ga", "Ga", "Ga", "N", "N", "Ga", "N", "N", "N", "N", "N", "Ga", "Ga", "Ga", "Ga", "N", "Ga", "N", "Ga", "Ga", "Nb", "Nb", "Si", "Pt", "Si", "Si", "Pt", "Pt", "Pt", "Pt", "Pt", "Si", "Si", "Si", "Nb", "Nb", "Nb", "Nb", "Nb", "Nb", "Si", "Si", "Si", "Pt", "Pt", "Pt", "Pt", "Pt", "Pt", "Si", "Si", "Si", "Nb", "Nb", "Nb", "Nb", "Nb", "Nb", "Si", "Si", "Si", "Pt", "Pt", "Pt", "Pt", "Pt", "Pt", "Si", "Si", "Si", "Nb", "Nb", "Nb", "Nb", "Nb", "Nb", "Si", "Si", "Si", "Pt", "Pt", "Pt", "Pt", "Pt", "Pt", "Si", "Si", "Si", "Nb", "Nb", "Nb"], "cartesian_positions_angstrom": [[2.51, 2.454, -15.158], [2.311, 6.053, -15.042], [2.275, 9.833, -14.954], [4.321, 4.394, -14.58], [4.408, 0.861, -14.569], [4.391, 7.576, -14.358], [0.422, 0.936, -14.111], [0.326, 4.018, -14.056], [0.385, 7.796, -13.992], [4.831, 9.784, -13.553], [4.214, 2.777, -12.872], [6.27, 5.849, -12.67], [3.641, 5.888, -12.686], [1.753, 2.786, -12.613], [2.764, 0.232, -12.579], [2.587, 8.472, -12.41], [0.402, 10.294, -12.404], [0.016, 5.607, -10.885], [1.571, 2.761, -10.828], [4.782, 2.746, -10.742], [0.044, 10.905, -10.719], [3.241, 5.533, -10.634], [1.658, 8.276, -10.592], [3.18, 0.032, -10.575], [4.667, 8.282, -10.643], [6.341, 1.785, -10.182], [1.603, 4.654, -10.156], [4.827, 4.572, -10.123], [6.316, 7.442, -10.121], [4.763, 10.07, -10.04], [3.215, 1.9, -10.017], [1.632, 10.101, -9.896], [3.239, 7.306, -9.875], [0.006, 1.824, -8.198], [1.585, 4.602, -8.192], [4.813, 4.601, -8.156], [-0.003, 7.369, -8.139], [3.181, 1.866, -8.096], [4.789, 10.139, -8.082], [1.6, 10.124, -8.007], [3.184, 7.345, -7.982], [4.808, 2.768, -7.487], [1.57, 2.771, -7.491], [0.007, 5.534, -7.486], [3.198, 5.479, -7.461], [4.796, 8.292, -7.434], [6.368, 0.019, -7.44], [3.206, 0.019, -7.43], [1.575, 8.263, -7.414], [-0.0, 0.011, -5.503], [3.193, 11.054, -5.495], [1.586, 2.766, -5.54], [6.382, 5.522, -5.534], [4.791, 2.761, -5.536], [3.19, 5.501, -5.516], [1.588, 8.28, -5.483], [4.789, 8.286, -5.493], [4.786, 10.128, -4.856], [1.596, 10.129, -4.861], [6.378, 1.847, -4.862], [4.791, 4.598, -4.87], [3.189, 1.853, -4.872], [1.592, 4.6, -4.867], [6.375, 7.358, -4.855], [3.191, 7.354, -4.868], [4.783, 10.125, -2.917], [1.594, 10.125, -2.917], [6.377, 1.841, -2.917], [4.783, 4.602, -2.917], [3.188, 1.841, -2.917], [1.594, 4.602, -2.917], [6.377, 7.363, -2.917], [3.188, 7.363, -2.917], [0.0, 0.0, -2.277], [3.188, 11.045, -2.277], [1.594, 2.761, -2.277], [6.377, 5.522, -2.277], [4.783, 2.761, -2.277], [3.188, 5.522, -2.277], [1.594, 8.284, -2.277], [4.783, 8.284, -2.277], [0.0, 0.0, -0.32], [3.188, 11.045, -0.32], [1.594, 2.761, -0.32], [6.377, 5.522, -0.32], [4.783, 2.761, -0.32], [3.188, 5.522, -0.32], [1.594, 8.284, -0.32], [4.783, 8.284, -0.32], [4.783, 10.125, 0.32], [1.594, 10.125, 0.32], [6.377, 1.841, 0.32], [4.783, 4.602, 0.32], [3.188, 1.841, 0.32], [1.594, 4.602, 0.32], [6.377, 7.363, 0.32], [3.188, 7.363, 0.32], [4.783, 10.125, 2.277], [1.594, 10.125, 2.277], [6.377, 1.841, 2.277], [4.783, 4.602, 2.277], [3.188, 1.841, 2.277], [1.594, 4.602, 2.277], [6.377, 7.363, 2.277], [3.188, 7.363, 2.277], [0.0, 0.0, 2.917], [3.188, 11.045, 2.917], [1.594, 2.761, 2.917], [6.377, 5.522, 2.917], [4.783, 2.761, 2.917], [3.188, 5.522, 2.917], [1.594, 8.284, 2.917], [4.783, 8.284, 2.917], [-0.001, -0.006, 4.892], [3.182, 11.043, 4.893], [1.594, 2.744, 4.876], [6.383, 5.528, 4.864], [4.777, 2.736, 4.874], [3.19, 5.532, 4.867], [1.592, 8.301, 4.87], [4.78, 8.3, 4.876], [4.778, 10.138, 5.537], [1.592, 10.129, 5.546], [6.376, 1.832, 5.523], [4.788, 4.584, 5.448], [3.183, 1.829, 5.54], [1.6, 4.588, 5.467], [6.378, 7.381, 5.48], [3.181, 7.385, 5.486], [4.801, 4.575, 7.378], [6.375, 7.385, 7.433], [1.573, 2.764, 8.114], [3.172, 7.392, 7.446], [6.372, 1.838, 7.493], [1.573, 8.268, 8.137], [3.174, 1.827, 7.529], [4.774, 10.147, 7.515], [1.611, 4.583, 7.419], [6.377, 5.525, 7.953], [3.228, 5.523, 7.946], [4.782, 8.291, 8.077], [4.783, 2.772, 8.113], [3.174, -0.015, 8.199], [6.372, 0.015, 8.172], [1.584, 10.117, 7.539], [6.407, 5.513, 9.86], [1.661, 4.739, 10.45], [3.286, 5.526, 9.853], [4.776, 8.263, 10.018], [4.766, 2.798, 10.061], [6.369, 0.031, 10.131], [3.148, -0.023, 10.219], [1.504, 10.079, 10.883], [3.231, 7.308, 10.614], [4.867, 4.643, 10.671], [3.172, 1.881, 10.705], [1.548, 2.806, 10.162], [6.243, 7.23, 10.743], [1.537, 8.217, 10.202], [4.82, 10.069, 10.803], [6.287, 1.86, 10.907], [1.634, 3.594, 12.887], [1.673, 7.754, 12.814], [3.333, 5.739, 12.796], [5.769, 5.737, 12.993], [3.594, 9.388, 13.082], [3.549, 1.949, 13.145], [6.021, 9.575, 13.146], [5.927, 1.989, 13.45], [3.913, 3.986, 14.494], [3.888, 7.438, 14.546], [4.006, 0.144, 14.564], [0.08, 0.17, 14.852], [-0.089, 3.948, 14.845], [-0.097, 7.564, 14.748], [1.76, 5.709, 15.089], [1.869, 9.363, 15.212], [1.913, 2.085, 15.247], [5.104, 2.058, 16.452], [5.136, 5.723, 16.512], [5.114, 9.359, 16.467], [3.22, 3.894, 16.778], [3.201, 7.539, 16.798], [3.227, 0.186, 16.804], [0.783, 3.882, 17.211], [0.771, 7.535, 17.164], [0.784, 0.186, 17.227], [2.718, 2.036, 18.274], [2.709, 5.711, 18.279], [2.706, 9.385, 18.268], [0.263, 2.037, 18.679], [0.287, 5.722, 18.718], [0.273, 9.374, 18.684], [4.768, 3.89, 18.982], [4.769, 7.55, 18.979], [4.764, 0.177, 18.991], [1.567, 3.867, 20.282], [1.568, 7.56, 20.296], [1.574, 0.183, 20.287], [3.46, 2.019, 20.574], [3.456, 5.716, 20.578], [3.467, 9.394, 20.569], [5.899, 2.021, 20.99], [5.9, 5.716, 21.016], [5.902, 9.391, 21.001], [3.968, 3.866, 22.046], [3.974, 7.556, 22.065], [3.97, 0.183, 22.08], [0.032, 3.861, 22.476], [0.029, 7.56, 22.506], [0.026, 0.181, 22.492], [1.914, 2.007, 22.772], [1.913, 5.73, 22.781], [1.926, 9.393, 22.766], [5.112, 2.019, 24.081], [5.107, 5.723, 24.075], [5.096, 9.387, 24.123], [3.206, 3.846, 24.325], [3.206, 7.607, 24.37], [3.216, 0.128, 24.403], [0.775, 3.863, 24.772], [0.78, 7.579, 24.815], [0.778, 0.152, 24.788], [2.744, 1.989, 25.834], [2.715, 5.72, 25.772], [2.744, 9.383, 26.022], [0.259, 2.031, 26.303], [0.256, 5.694, 26.323], [0.236, 9.402, 26.388], [4.74, 3.91, 26.501], [4.776, 7.484, 26.549], [4.811, 0.197, 26.61]]}, "structure_relaxed_in_r2scan": {"lattice_angstrom": [[6.377, 0.0, 0.0], [0.0, 11.045, 0.0], [-0.89, 1.492, 42.807]], "species": ["Nb", "Nb", "Nb", "Si", "Si", "Si", "Pt", "Pt", "Pt", "Pt", "Pt", "Si", "Pt", "Si", "Nb", "Nb", "Si", "N", "N", "N", "N", "N", "N", "N", "N", "Ga", "Ga", "Ga", "Ga", "Ga", "Ga", "Ga", "Ga", "N", "N", "N", "N", "N", "N", "N", "N", "Ga", "Ga", "Ga", "Ga", "Ga", "Ga", "Ga", "Ga", "N", "N", "N", "N", "N", "N", "N", "N", "Ga", "Ga", "Ga", "Ga", "Ga", "Ga", "Ga", "Ga", "N", "N", "N", "N", "N", "N", "N", "N", "Ga", "Ga", "Ga", "Ga", "Ga", "Ga", "Ga", "Ga", "N", "N", "N", "N", "N", "N", "N", "N", "Ga", "Ga", "Ga", "Ga", "Ga", "Ga", "Ga", "Ga", "N", "N", "N", "N", "N", "N", "N", "N", "Ga", "Ga", "Ga", "Ga", "Ga", "Ga", "Ga", "Ga", "N", "N", "N", "N", "N", "N", "N", "N", "Ga", "Ga", "Ga", "Ga", "Ga", "Ga", "Ga", "Ga", "N", "N", "Ga", "N", "N", "Ga", "N", "N", "N", "Ga", "Ga", "Ga", "Ga", "Ga", "Ga", "N", "N", "Ga", "N", "N", "N", "N", "N", "Ga", "Ga", "Ga", "Ga", "N", "Ga", "N", "Ga", "Ga", "Nb", "Nb", "Si", "Pt", "Si", "Si", "Pt", "Pt", "Pt", "Pt", "Pt", "Si", "Si", "Si", "Nb", "Nb", "Nb", "Nb", "Nb", "Nb", "Si", "Si", "Si", "Pt", "Pt", "Pt", "Pt", "Pt", "Pt", "Si", "Si", "Si", "Nb", "Nb", "Nb", "Nb", "Nb", "Nb", "Si", "Si", "Si", "Pt", "Pt", "Pt", "Pt", "Pt", "Pt", "Si", "Si", "Si", "Nb", "Nb", "Nb", "Nb", "Nb", "Nb", "Si", "Si", "Si", "Pt", "Pt", "Pt", "Pt", "Pt", "Pt", "Si", "Si", "Si", "Nb", "Nb", "Nb"], "cartesian_positions_angstrom": [[2.519, 2.436, -15.159], [2.345, 5.977, -15.051], [2.281, 9.822, -14.998], [4.308, 4.354, -14.582], [4.358, 0.726, -14.63], [4.368, 7.629, -14.501], [0.403, 0.983, -14.06], [0.306, 3.97, -14.053], [0.401, 7.771, -14.078], [4.895, 9.748, -13.543], [4.221, 2.645, -12.921], [6.232, 5.837, -12.697], [3.701, 6.017, -12.706], [1.73, 2.738, -12.619], [2.764, 0.152, -12.561], [2.563, 8.521, -12.472], [0.361, 10.391, -12.325], [0.013, 5.61, -10.896], [1.563, 2.764, -10.833], [4.768, 2.739, -10.76], [0.021, 10.937, -10.633], [3.246, 5.526, -10.672], [1.662, 8.27, -10.587], [3.168, 0.034, -10.54], [4.677, 8.292, -10.592], [6.33, 1.806, -10.163], [1.605, 4.661, -10.192], [4.819, 4.572, -10.153], [6.325, 7.448, -10.128], [4.746, 10.078, -10.008], [3.206, 1.9, -10.029], [1.63, 10.086, -9.888], [3.225, 7.302, -9.903], [0.003, 1.832, -8.175], [1.587, 4.604, -8.205], [4.811, 4.599, -8.163], [-0.001, 7.368, -8.129], [3.176, 1.866, -8.09], [4.78, 10.139, -8.045], [1.597, 10.119, -7.985], [3.181, 7.341, -7.984], [4.8, 2.77, -7.494], [1.571, 2.778, -7.497], [0.008, 5.531, -7.502], [3.197, 5.481, -7.479], [4.792, 8.283, -7.444], [6.368, 0.016, -7.439], [3.197, 0.021, -7.425], [1.577, 8.258, -7.416], [-0.001, 0.014, -5.492], [3.19, 11.058, -5.483], [1.586, 2.769, -5.534], [6.381, 5.522, -5.534], [4.788, 2.764, -5.532], [3.19, 5.501, -5.519], [1.588, 8.28, -5.474], [4.787, 8.285, -5.49], [4.784, 10.128, -4.863], [1.593, 10.129, -4.866], [6.376, 1.85, -4.868], [4.79, 4.6, -4.878], [3.187, 1.856, -4.876], [1.591, 4.602, -4.874], [6.374, 7.358, -4.862], [3.191, 7.353, -4.876], [4.783, 10.125, -2.917], [1.594, 10.125, -2.917], [6.377, 1.841, -2.917], [4.783, 4.602, -2.917], [3.188, 1.841, -2.917], [1.594, 4.602, -2.917], [6.377, 7.363, -2.917], [3.188, 7.363, -2.917], [0.0, 0.0, -2.277], [3.188, 11.045, -2.277], [1.594, 2.761, -2.277], [6.377, 5.522, -2.277], [4.783, 2.761, -2.277], [3.188, 5.522, -2.277], [1.594, 8.284, -2.277], [4.783, 8.284, -2.277], [0.0, 0.0, -0.32], [3.188, 11.045, -0.32], [1.594, 2.761, -0.32], [6.377, 5.522, -0.32], [4.783, 2.761, -0.32], [3.188, 5.522, -0.32], [1.594, 8.284, -0.32], [4.783, 8.284, -0.32], [4.783, 10.125, 0.32], [1.594, 10.125, 0.32], [6.377, 1.841, 0.32], [4.783, 4.602, 0.32], [3.188, 1.841, 0.32], [1.594, 4.602, 0.32], [6.377, 7.363, 0.32], [3.188, 7.363, 0.32], [4.783, 10.125, 2.277], [1.594, 10.125, 2.277], [6.377, 1.841, 2.277], [4.783, 4.602, 2.277], [3.188, 1.841, 2.277], [1.594, 4.602, 2.277], [6.377, 7.363, 2.277], [3.188, 7.363, 2.277], [0.0, 0.0, 2.917], [3.188, 11.045, 2.917], [1.594, 2.761, 2.917], [6.377, 5.522, 2.917], [4.783, 2.761, 2.917], [3.188, 5.522, 2.917], [1.594, 8.284, 2.917], [4.783, 8.284, 2.917], [0.012, -0.004, 4.885], [3.193, 11.041, 4.888], [1.604, 2.745, 4.869], [6.397, 5.527, 4.855], [4.788, 2.737, 4.866], [3.203, 5.53, 4.858], [1.599, 8.3, 4.863], [4.789, 8.298, 4.869], [4.792, 10.137, 5.541], [1.603, 10.126, 5.552], [6.387, 1.832, 5.53], [4.803, 4.585, 5.455], [3.194, 1.83, 5.544], [1.614, 4.586, 5.476], [6.387, 7.377, 5.487], [3.189, 7.382, 5.489], [4.83, 4.574, 7.375], [6.388, 7.375, 7.431], [1.595, 2.763, 8.133], [3.184, 7.389, 7.435], [6.394, 1.833, 7.489], [1.585, 8.261, 8.146], [3.195, 1.825, 7.517], [4.802, 10.14, 7.507], [1.64, 4.58, 7.414], [6.409, 5.514, 7.983], [3.257, 5.522, 7.963], [4.794, 8.282, 8.087], [4.803, 2.771, 8.121], [3.204, -0.017, 8.2], [6.4, 0.009, 8.188], [1.609, 10.112, 7.531], [6.462, 5.501, 9.882], [1.74, 4.743, 10.499], [3.351, 5.536, 9.857], [4.787, 8.262, 10.021], [4.799, 2.799, 10.062], [6.42, 0.023, 10.15], [3.213, -0.03, 10.191], [1.583, 10.065, 10.876], [3.24, 7.314, 10.65], [4.911, 4.645, 10.7], [3.206, 1.877, 10.723], [1.58, 2.795, 10.138], [6.248, 7.222, 10.755], [1.539, 8.212, 10.169], [4.873, 10.058, 10.824], [6.329, 1.862, 10.9], [1.553, 3.613, 12.876], [1.615, 7.8, 12.78], [3.219, 5.712, 12.8], [5.668, 5.752, 13.034], [3.494, 9.426, 13.04], [3.502, 1.963, 13.126], [5.89, 9.493, 13.184], [5.905, 2.0, 13.409], [3.891, 3.966, 14.488], [3.874, 7.47, 14.516], [3.922, 0.155, 14.544], [0.016, 0.161, 14.806], [-0.117, 3.943, 14.868], [-0.104, 7.566, 14.795], [1.724, 5.719, 15.069], [1.825, 9.4, 15.178], [1.856, 2.039, 15.209], [5.07, 2.051, 16.46], [5.069, 5.731, 16.489], [5.087, 9.373, 16.466], [3.15, 3.901, 16.736], [3.141, 7.556, 16.746], [3.173, 0.196, 16.784], [0.746, 3.883, 17.219], [0.742, 7.55, 17.193], [0.734, 0.194, 17.242], [2.628, 2.048, 18.235], [2.63, 5.726, 18.242], [2.628, 9.396, 18.238], [0.214, 2.043, 18.684], [0.231, 5.723, 18.698], [0.223, 9.388, 18.688], [4.687, 3.887, 18.938], [4.69, 7.557, 18.939], [4.688, 0.193, 18.961], [1.565, 3.883, 20.31], [1.556, 7.568, 20.322], [1.565, 0.195, 20.316], [3.444, 2.038, 20.538], [3.443, 5.717, 20.534], [3.454, 9.397, 20.538], [5.865, 2.039, 20.953], [5.869, 5.726, 20.961], [5.868, 9.401, 20.958], [3.929, 3.884, 22.065], [3.922, 7.542, 22.065], [3.93, 0.194, 22.082], [-0.036, 3.876, 22.471], [-0.044, 7.566, 22.498], [-0.038, 0.193, 22.476], [1.853, 2.018, 22.727], [1.847, 5.73, 22.731], [1.859, 9.392, 22.709], [5.093, 2.025, 24.104], [5.098, 5.751, 24.094], [5.078, 9.383, 24.132], [3.17, 3.839, 24.314], [3.16, 7.619, 24.348], [3.172, 0.136, 24.364], [0.744, 3.878, 24.765], [0.773, 7.578, 24.805], [0.758, 0.171, 24.753], [2.7, 1.997, 25.792], [2.699, 5.7, 25.725], [2.685, 9.396, 25.966], [0.242, 2.043, 26.324], [0.244, 5.708, 26.333], [0.236, 9.398, 26.373], [4.72, 3.916, 26.497], [4.739, 7.473, 26.516], [4.778, 0.198, 26.532]]}}], "notes_on_the_results": {"notes": ["the search could add or remove atoms at the chemical potentials given, as if from a reservoir, and the interface energy includes what that gained; had the two crystals been their only source, with pure elements left over, the same cells would give 2.35 J/m², or less if those elements reacted in turn"]}, "run_times": ["structure search with the learned potential PET-MAD (232 atoms): 1,107 s on 16 vCPUs (AMD EPYC).", "r²SCAN relaxation in our DFT code (232 atoms): 947 s on 16 vCPUs (AMD EPYC).", "r²SCAN single point in our DFT code (232 atoms): 1,187 s on 16 vCPUs (AMD EPYC)."]}